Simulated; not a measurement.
{"formula": "Ti2Ni3Pd3", "space_group": "Pmmm", "property": "Bader charges", "method": {"name": "r²SCAN, with Bader's analysis of the density", "program": "our DFT code", "known_error": "In our tests on over 100 crystals, our DFT code's and VASP's mean charges of an element differed by 0.01 e in the median, and by about 0.3 e at most, in perchlorates, where our DFT code's match a calculation with all the electrons."}, "notes": ["Sites are numbered by element in the order of the structure's list, and are given only where an element's atoms differ by 0.05 e or more.", "A Bader charge is not an oxidation state: in a salt it's usually smaller, and in an alloy it also counts how the atoms share the space.", "Our own script averages the atoms' charges, and gives any maximum of the density on a bond between two like atoms of a non-metal or metalloid to those atoms.", "Electrons between the atoms, as in an electride, count as an atom's unless the density has a maximum there."], "structure": {"cell": {"a": 3.747, "b": 3.77, "c": 7.439}, "sites": [["Ti", "2q", 0, 0, 0.2432], ["Ni", "1b", 0.5, 0, 0], ["Ni", "2t", 0.5, 0.5, 0.2437], ["Pd", "1d", 0.5, 0, 0.5], ["Pd", "1e", 0, 0.5, 0], ["Pd", "1g", 0, 0.5, 0.5]], "relaxed_in": "r²SCAN", "starting_structure": "a calculated one from the Alexandria database"}, "values": {"mean_charges_e": {"Ti": 1.53, "Ni": -0.31, "Pd": -0.7}, "charges_of_unlike_sites_e": {"Ni1": -0.38, "Ni2": -0.28, "Pd1": -0.64, "Pd2": -0.83, "Pd3": -0.64}, "mean_basin_volumes_Å3": {"Ti": 9.2, "Ni": 12.6, "Pd": 16.3}}, "ground_state": {"method": "r²SCAN", "program": "our DFT code", "energy_above_hull_meV_per_atom": 61, "magnetic_order": "none"}, "run_times": {"this_property": ["Our DFT code, r²SCAN single point with Bader charges (8 atoms, 900 k-points): 49 s on 4 vCPUs (AMD EPYC)."]}}